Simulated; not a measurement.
{"material": "amorphous TiO₂", "defect": "interstitial O", "method": "These results are calculated by density functional theory, in the hybrid HSE06 unless a key names another functional. The film is modelled by 6 periodic cells, with no surface, which were chosen from 8 for a low energy and a wide gap. First the learned potential PET-MAD-S 1.6 quenched them from the melt at about 50 K/ps, with springs to keep hot anions from pairing. r²SCAN then aged each by keeping whichever of over 100 local disturbances lowered it, and r²SCAN+rVV10 relaxed it to zero stress. Plain r²SCAN then relaxed its atoms once more. Each site is a random hollow of a cell. The film only relaxes about the defect, and isn't melted or annealed with it. The search can move the defect by a bond or more, and to another place at each charge. Our plane-wave PAW DFT code relaxed each charge at fixed volume and spin, first in r²SCAN (500 eV) from distorted starts and from the neighbouring charges' structures, and then in HSE06 (450 eV) from the best of those, at Γ. Spin–orbit coupling and zero-point motion are left out. Charged cells have Kumagai and Oba's correction, and vertical levels that of Gake et al., both in our own code, with the film's dielectric constants from perturbation theory in r²SCAN, at Γ in one to three of its cells.", "known_error": "In our tests, mostly on vacancies, H and main-group guests in oxides and nitrides, a site's thermodynamic level in HSE06 moved by 0.05 eV in VASP at the same structures (root mean square), by 0.2 in a cell four times as large, and by 0.2 with 60% more starts, which moved a mean of six sites by 0.1. Most hardly moved, and a few by 1 eV or more. Those starts moved HSE06's vertical levels by 0.4 eV, and formation energies in both HSE06 and r²SCAN by 0.2, apart from two sites in Si₃N₄. Where we compared them, HSE06's gaps of such cells lay from about 1.5 eV under measured ones (SiO₂ and AlN) to about 1 over (Nb₂O₅), so whether a level near an edge is in a real film's gap isn't settled.", "check_against_measurements": "In HSE06, eleven vertical levels in amorphous oxides were 0.9 eV from measured absorption, photoemission and detrapping energies (root mean square), which misses our bar of 0.6, though an absorption also has the attraction that these leave out. The error in a change was 1.2 eV, against 2.1 for predicting none. HSE06's thermodynamic levels in two silicate glasses failed against redox potentials in melts: under 80% of pairs were in order, and changes were worse than predicting none. A melt compensates each charge and these cells don't, and the errors follow the defect's charge, by about 1 eV for each unit.", "definitions": "A level is the Fermi level at which two relaxed charges are equal in energy, whatever barrier lies between them. A vertical level keeps the atoms of its first charge, and has no attraction between electron and hole. Each method's edges are its own highest filled and lowest empty levels of the same cell with nothing added. They can be tail states, and they and the film's own traps can lie on the miscoordinated atoms that a fast quench leaves. U is the level at which a charge gains an electron less that at which it loses one. It is given only at sites where every carrier is on or beside the defect, so its mean needn't be the difference of the mean levels. A carrier counts as spread if under about half of it lies in a sphere of 15 atoms' volume. So small a cell can't hold a shallow, hydrogen-like state. A state with no unpaired electron is spin-restricted. Each method has its own state of each charge, which is the lowest that it found, except that one with a spread carrier has to be 0.7 eV lower to count, and one with a carrier trapped elsewhere 0.5 eV. Charges that weren't tried can be lower, as the film itself can trap further carriers. A bond is any contact within 0.45 Å of the covalent radii's sum that no third atom bridges at over 80°. Formation energies have the Fermi level at the method's own valence edge, and exchange atoms with O₂ molecules. They leave out what the glass itself gained, where undoing the defect shows a gain. An atom's spin or share is that in its Voronoi cell.", "charges_tried": ["+1", "0", "−1", "−2"], "site": "5 of 6", "place_angstrom": [4.62, 2.94, 5.47], "the_host_cells_atoms_by_number_of_bonds_in_r2scan": {"O": {"2": 16, "3": 49, "4": 7}, "Ti": {"5": 12, "6": 21, "7": 3}}, "structure_before_relaxing_made_from_the_r2scan_host": {"lattice_angstrom": [[10.598, 0.088, -0.123], [0.089, 10.547, -0.091], [-0.128, -0.089, 11.126]], "positions_angstrom": {"O1": [3.13, 9.48, 5.54], "O2": [3.75, 8.34, 9.42], "O3": [0.63, 1.91, 8.08], "O4": [7.34, 2.26, 3.4], "O5": [7.53, 2.37, 9.15], "O6": [6.27, 10.16, 5.37], "O7": [8.81, 9.53, 0.02], "O8": [8.12, 7.13, 4.63], "O9": [8.92, 0.26, 5.01], "O10": [9.63, 1.46, 10.42], "O11": [5.44, 4.07, 9.72], "O12": [1.95, 5.38, 2.14], "O13": [6.67, 7.08, 6.96], "O14": [5.39, 8.2, 3.67], "O15": [3.64, 4.04, 0.66], "O16": [0.79, 0.66, 3.8], "O17": [9.02, 5.43, 6.49], "O18": [6.1, 1.52, 6.97], "O19": [10.34, 7.64, 5.94], "O20": [7.91, 5.31, 10.35], "O21": [2.17, 3.1, 3.22], "O22": [5.11, 6.12, 11.08], "O23": [2.23, 6.89, 5.01], "O24": [5.13, 3.42, 3.04], "O25": [3.52, 4.98, 4.67], "O26": [7.21, 5.79, 2.03], "O27": [8.35, 9.03, 6.47], "O28": [0.64, 10.0, 6.58], "O29": [6.01, 10.56, 2.42], "O30": [3.5, 0.93, 7.66], "O31": [9.66, 4.08, 8.82], "O32": [0.9, 4.98, 6.38], "O33": [2.56, 6.31, 10.87], "O34": [4.18, 6.16, 2.51], "O35": [1.37, 2.35, 0.89], "O36": [4.38, 1.67, 1.07], "O37": [5.25, 1.43, 9.38], "O38": [9.12, 7.21, 8.45], "O39": [0.69, 5.95, 9.11], "O40": [3.6, 5.98, 8.48], "O41": [7.16, 1.04, 0.64], "O42": [3.0, 0.09, 2.86], "O43": [9.89, 7.13, 0.0], "O44": [0.43, 8.78, 4.14], "O45": [6.05, 5.76, 4.3], "O46": [0.76, 10.27, 1.14], "O47": [2.78, 3.23, 9.5], "O48": [1.81, 7.35, 7.38], "O49": [5.58, 9.85, 10.35], "O50": [8.08, 4.43, 4.51], "O51": [7.53, 10.13, 8.44], "O52": [6.28, 7.63, 9.26], "O53": [3.29, 3.84, 7.0], "O54": [4.33, 6.8, 6.23], "O55": [10.52, 4.6, 0.42], "O56": [8.95, 1.49, 7.19], "O57": [2.75, 0.55, 10.2], "O58": [6.61, 8.27, 1.22], "O59": [4.0, 8.55, 0.94], "O60": [9.91, 2.73, 2.27], "O61": [2.97, 8.24, 3.13], "O62": [1.12, 8.0, 1.58], "O63": [0.93, 8.61, 9.83], "O64": [8.27, 8.79, 3.0], "O65": [1.73, 1.91, 5.9], "O66": [6.5, 4.29, 7.0], "O67": [9.08, 0.44, 2.24], "O68": [4.9, 9.3, 7.54], "O69": [9.97, 2.68, 5.0], "O70": [6.81, 3.5, 1.24], "O71": [4.1, 1.34, 4.84], "O72": [-0.13, 4.94, 3.57], "Ti73": [7.53, 0.26, 6.55], "Ti74": [-0.62, 4.42, 5.19], "Ti75": [2.81, 5.58, 6.51], "Ti76": [0.62, 4.04, 2.14], "Ti77": [2.39, 1.54, 4.17], "Ti78": [2.83, 2.16, 11.14], "Ti79": [10.36, 1.41, 0.96], "Ti80": [6.63, 4.93, 0.08], "Ti81": [4.56, 0.14, 6.1], "Ti82": [7.0, 7.32, 3.13], "Ti83": [5.91, 1.85, 1.92], "Ti84": [4.88, 7.5, 7.9], "Ti85": [9.0, 1.65, 3.63], "Ti86": [9.2, 8.66, 4.8], "Ti87": [9.77, 5.48, 10.18], "Ti88": [9.52, 2.36, 8.8], "Ti89": [4.16, 10.36, 9.14], "Ti90": [2.43, 2.4, 7.66], "Ti91": [1.58, 8.54, 5.8], "Ti92": [3.72, 4.79, 10.17], "Ti93": [6.8, 0.66, 9.95], "Ti94": [6.84, 4.29, 3.14], "Ti95": [7.78, 9.87, 1.47], "Ti96": [1.46, 9.57, 2.8], "Ti97": [2.67, 6.98, 1.54], "Ti98": [10.57, 8.75, 0.02], "Ti99": [10.46, 6.39, 7.28], "Ti100": [7.19, 5.58, 5.88], "Ti101": [4.5, 9.42, 2.48], "Ti102": [0.01, 1.09, 6.36], "Ti103": [2.07, 7.3, 9.3], "Ti104": [7.72, 8.19, 8.07], "Ti105": [3.97, 6.92, 4.31], "Ti106": [6.11, 2.94, 8.19], "Ti107": [3.55, 4.41, 2.94], "Ti108": [5.35, 7.99, 10.91], "O109": [4.62, 2.94, 5.47]}}, "gap_in_hse06_ev": 4.22, "gap_in_r2scan_ev": 2.98, "levels": [{"charges": "+1/0", "above_valence_edge_in_hse06_ev": 1.77, "below_conduction_edge_in_hse06_ev": 2.44, "above_valence_edge_in_r2scan_ev": 0.98}, {"charges": "0/−1", "above_valence_edge_in_hse06_ev": 2.41, "below_conduction_edge_in_hse06_ev": 1.8, "above_valence_edge_in_r2scan_ev": 1.62}, {"charges": "−1/−2", "above_valence_edge_in_hse06_ev": 1.16, "below_conduction_edge_in_hse06_ev": 3.05, "above_valence_edge_in_r2scan_ev": 0.54}, {"charges": "0/−2", "above_valence_edge_in_hse06_ev": 1.79, "below_conduction_edge_in_hse06_ev": 2.43, "above_valence_edge_in_r2scan_ev": 1.08}], "vertical_levels": [{"from_charge": "+1", "to_charge": "0", "above_valence_edge_in_hse06_ev": 3.17, "below_conduction_edge_in_hse06_ev": 1.05}, {"from_charge": "0", "to_charge": "+1", "above_valence_edge_in_hse06_ev": 0.36, "below_conduction_edge_in_hse06_ev": 3.86}, {"from_charge": "−1", "to_charge": "−2", "above_valence_edge_in_hse06_ev": 2.65, "below_conduction_edge_in_hse06_ev": 1.57}], "u_by_charge_in_hse06_ev": {"0": 0.64, "−1": -1.25}, "states_in_hse06": [{"charge": "+1", "unpaired_electrons": 1, "carriers": "on or beside the defect", "lowest_of_the_charges_tried_at_fermi_levels": "below 1.77 eV", "formation_energy_in_hse06_ev": -0.97, "formation_energy_in_r2scan_ev": -0.28, "correction_included_in_hse06_ev": 0.12, "bonds_of_the_added_O": "O at 1.29, Ti at 2.04 Å", "O_atoms_that_moved_over_1.2_angstrom_and_may_have_moved_the_defect": 1, "new_bonds_between_anions": ["O18–O109 at 1.29 Å"], "atoms_with_most_spin": [{"atom": "O109", "spin": 0.57}, {"atom": "O18", "spin": 0.41, "from_the_added_atom_angstrom": 1.3, "bonds": "O at 1.29, Ti at 2.06, Ti at 2.18 Å"}], "unpaired_electrons_tried_in_either_method": [1, 3], "starts": {"HSE06": 1, "r²SCAN": 26}, "largest_force_ev_per_angstrom": 0.023, "relaxed_positions_of_atoms_that_moved_over_0.15_angstrom": {"O1": [3.13, 9.25, 5.45], "O6": [6.22, 10.4, 5.72], "O11": [5.49, 4.09, 9.86], "O18": [6.8, 2.13, 6.72], "O37": [5.36, 1.41, 9.1], "O56": [9.09, 1.37, 7.26], "O66": [6.51, 4.61, 7.24], "O71": [4.0, 1.14, 4.78], "Ti73": [7.72, 0.17, 6.52], "Ti80": [6.68, 5.03, 0.22], "Ti81": [4.3, -0.07, 6.09], "Ti91": [1.47, 8.42, 5.79], "Ti106": [6.19, 3.23, 8.35], "O109": [5.53, 2.32, 6.66]}}, {"charge": "0", "unpaired_electrons": 0, "carriers": "on or beside the defect", "lowest_of_the_charges_tried_at_fermi_levels": "above 1.77 eV and below 1.79 eV", "formation_energy_in_hse06_ev": 0.8, "formation_energy_in_r2scan_ev": 0.7, "bonds_of_the_added_O": "O at 1.40, Ti at 1.92, Ti at 2.36 Å", "O_atoms_that_moved_over_1.2_angstrom_and_may_have_moved_the_defect": 1, "new_bonds_between_anions": ["O18–O109 at 1.40 Å"], "other_minima": [{"uncorrected_energy_over_this_in_hse06_ev": 0.09, "unpaired_electrons": 0}], "unpaired_electrons_tried_in_either_method": [0, 2], "starts": {"HSE06": 3, "r²SCAN": 31}, "largest_force_ev_per_angstrom": 0.022, "relaxed_positions_of_atoms_that_moved_over_0.15_angstrom": {"O6": [6.2, 10.34, 5.66], "O18": [6.81, 1.98, 6.73], "O30": [3.38, 0.84, 7.66], "O37": [5.31, 1.37, 9.18], "O56": [9.08, 1.37, 7.28], "O66": [6.47, 4.55, 7.15], "O71": [4.02, 1.17, 4.72], "Ti73": [7.69, 0.22, 6.5], "Ti81": [4.35, 0.11, 6.13], "O109": [5.41, 2.14, 6.68]}}, {"charge": "−1", "unpaired_electrons": 1, "carriers": "on or beside the defect", "formation_energy_in_hse06_ev": 3.21, "formation_energy_in_r2scan_ev": 2.33, "correction_included_in_hse06_ev": -0.05, "bonds_of_the_added_O": "Ti at 1.87, Ti at 1.97, Ti at 2.09 Å", "O_atoms_that_moved_over_1.2_angstrom_and_may_have_moved_the_defect": 1, "atoms_with_most_spin": [{"atom": "O53", "spin": 0.68, "from_the_added_atom_angstrom": 2.5, "bonds": "Ti at 1.84, Ti at 1.93 Å"}, {"atom": "O32", "spin": 0.24, "from_the_added_atom_angstrom": 4.4, "bonds": "Ti at 1.93, Ti at 1.98, Ti at 2.07 Å"}], "other_minima": [{"uncorrected_energy_over_this_in_hse06_ev": 0.37, "unpaired_electrons": 1}], "unpaired_electrons_tried_in_either_method": [1], "starts": {"HSE06": 2, "r²SCAN": 34}, "largest_force_ev_per_angstrom": 0.044, "relaxed_positions_of_atoms_that_moved_over_0.15_angstrom": {"O1": [3.13, 9.11, 5.22], "O2": [3.57, 8.37, 9.18], "O5": [7.47, 2.24, 9.23], "O6": [6.1, 10.3, 5.43], "O14": [5.41, 8.29, 3.84], "O18": [6.49, 1.61, 6.91], "O23": [2.06, 6.84, 4.94], "O25": [3.52, 5.0, 4.85], "O29": [6.01, 10.75, 2.75], "O30": [3.13, 0.56, 7.75], "O31": [9.61, 3.95, 8.91], "O32": [0.75, 5.06, 6.27], "O33": [2.48, 6.16, 10.77], "O34": [4.18, 6.23, 2.66], "O37": [5.2, 1.19, 9.08], "O39": [0.55, 5.92, 9.03], "O41": [7.06, 0.89, 0.63], "O42": [3.1, 0.13, 3.11], "O53": [2.3, 4.16, 7.27], "O54": [4.22, 6.95, 6.21], "O56": [9.04, 1.33, 7.24], "O57": [2.73, 0.59, 10.34], "O59": [3.87, 8.26, 0.68], "O61": [2.9, 8.2, 3.0], "O68": [5.02, 9.44, 7.53], "O71": [4.08, 1.11, 5.09], "Ti73": [7.7, 0.24, 6.44], "Ti75": [2.69, 5.77, 6.47], "Ti81": [4.83, 0.73, 6.75], "Ti84": [4.82, 7.63, 7.84], "Ti88": [9.4, 2.26, 8.9], "Ti89": [3.97, 10.25, 9.23], "Ti90": [2.47, 2.31, 7.83], "Ti101": [4.87, 10.12, 3.97], "Ti102": [0.14, 1.16, 6.46], "Ti103": [2.02, 7.16, 9.26], "Ti105": [3.81, 7.18, 4.33], "Ti106": [5.97, 3.08, 8.1], "Ti107": [3.58, 4.48, 3.15], "O109": [4.32, 2.69, 7.31]}}, {"charge": "−2", "unpaired_electrons": 0, "lowest_of_the_charges_tried_at_fermi_levels": "above 1.79 eV", "formation_energy_in_hse06_ev": 4.38, "formation_energy_in_r2scan_ev": 2.87, "correction_included_in_hse06_ev": -0.04, "bonds_of_the_added_O": "Ti at 1.86, Ti at 1.96, Ti at 2.01 Å", "O_atoms_that_moved_over_1.2_angstrom_and_may_have_moved_the_defect": 1, "unpaired_electrons_tried_in_either_method": [0, 2], "starts": {"HSE06": 2, "r²SCAN": 15}, "largest_force_ev_per_angstrom": 0.041, "relaxed_positions_of_atoms_that_moved_over_0.15_angstrom": {"O1": [3.19, 9.06, 5.21], "O2": [3.42, 8.51, 8.94], "O5": [7.54, 2.21, 9.23], "O6": [6.14, 10.33, 5.36], "O9": [8.83, 0.18, 4.89], "O10": [9.76, 1.4, 10.48], "O13": [6.54, 7.11, 6.87], "O14": [5.43, 8.25, 3.86], "O18": [6.56, 1.58, 6.93], "O23": [2.01, 6.89, 4.78], "O27": [8.21, 8.99, 6.36], "O28": [0.82, 10.08, 6.46], "O29": [6.02, 10.71, 2.71], "O30": [3.19, 0.63, 7.74], "O31": [9.61, 3.94, 8.89], "O32": [0.65, 5.1, 6.14], "O33": [2.39, 6.12, 10.8], "O37": [5.24, 1.23, 9.14], "O38": [9.01, 7.29, 8.34], "O39": [0.54, 5.92, 8.99], "O40": [3.76, 6.12, 8.73], "O41": [7.09, 0.87, 0.62], "O42": [3.11, 0.15, 3.09], "O47": [2.9, 3.25, 9.61], "O48": [1.71, 7.2, 7.27], "O49": [5.45, 9.77, 10.34], "O51": [7.64, 10.05, 8.54], "O52": [6.12, 7.62, 9.2], "O53": [2.59, 4.23, 7.27], "O54": [4.12, 6.84, 6.23], "O56": [9.12, 1.29, 7.24], "O57": [2.75, 0.63, 10.37], "O59": [3.83, 8.24, 0.51], "O61": [2.98, 8.26, 2.93], "O65": [1.87, 2.06, 5.95], "O68": [5.12, 9.47, 7.49], "O71": [4.08, 1.09, 5.07], "Ti73": [7.74, 0.23, 6.43], "Ti75": [2.56, 5.64, 6.2], "Ti78": [2.91, 2.26, 11.24], "Ti81": [4.85, 0.74, 6.72], "Ti84": [4.78, 7.66, 7.8], "Ti88": [9.46, 2.24, 8.88], "Ti89": [3.94, 10.32, 9.19], "Ti90": [2.57, 2.53, 7.78], "Ti99": [10.35, 6.45, 7.2], "Ti101": [4.88, 10.1, 3.96], "Ti102": [0.26, 1.22, 6.48], "Ti103": [2.06, 7.13, 9.24], "Ti104": [7.57, 8.2, 8.04], "Ti105": [3.82, 7.14, 4.29], "O109": [4.45, 2.64, 7.27]}}]}